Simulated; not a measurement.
{"formula": "SrRuPdAs2", "space_group": "I-4m2", "property": "orbital make-up of the electronic states", "method": {"name": "r²SCAN, with Löwdin's projections of the states", "program": "our DFT code", "known_error": "In our tests on 61 crystals, our DFT code and VASP agreed within 0.05 eV on a centre and 1 point on a share nine times in ten, but another choice of orbitals often changes a share by 10 to 60% of itself, and typically moves a centre by 0.1 eV, or by 0.3 for an early metal's d and 0.7 for a metal's p."}, "notes": ["Our DFT code projects the states on free atoms' orbitals, made orthogonal by Löwdin's method, and our own script averages over energy, so counts and shares are approximate.", "A shell's centre is the mean energy of the middle 80% of its filled states, over all its element's atoms, and its marks are the means around their 10% and 90% points. Its count includes its share of the bonds, so a formally empty shell has one too.", "Energies are from the Fermi level, and states are counted down to −12 eV, or −17 for As 4s and As 4p. A shell may have gaps between its marks, so its centre is a mean and needn't be a level. Weight in a distant band can pull a mark far out, and the centre too.", "Densities of states are of both spins, and are converged to about 5%, except beside narrow peaks and in dips. Those at the Fermi level are averaged over about 0.1 eV, so beside a steep edge they take in its tail.", "The rest of the states lies in shells that aren't named, such as most elements' outer s, or in no orbital, as between the atoms. Most metals' empty p shells aren't projected on, so their neighbours' counts and shares take in part of that weight.", "The empty d shell of Sr is projected on for the shares, and not for the counts.", "The d shell of Sr is wide enough to take in part of the neighbours' states, so its weight at the Fermi level can be too high."], "caution": "The crystal's structure or ground state is in some doubt; see the notes after the results.", "values": {"filled_shells": {"Ru 4d": {"electrons_per_atom": 7.4, "centre_eV": -2.79, "lower_mark_eV": -5.3, "upper_mark_eV": -0.9}, "Pd 4d": {"electrons_per_atom": 9.1, "centre_eV": -4.29, "lower_mark_eV": -5.9, "upper_mark_eV": -2.2}, "As 4s": {"electrons_per_atom": 1.7, "centre_eV": -11.95, "lower_mark_eV": -12.7, "upper_mark_eV": -6.4}, "As 4p": {"electrons_per_atom": 3.8, "centre_eV": -4.22, "lower_mark_eV": -6.1, "upper_mark_eV": -1.3}}, "states_at_the_fermi_level_per_eV_per_atom": 0.69, "mean_states_per_eV_per_atom_in_ranges_from_the_fermi_level": {"−1.5 to 0 eV": 0.38, "−0.3 to 0 eV": 0.52, "0 to 0.3 eV": 0.88, "0 to 1.5 eV": 0.65}, "shares_at_the_fermi_level_percent": {"Ru 4d": 39, "As 4p": 25, "Pd 4d": 14, "Sr 4d": 13, "As 4s": 2, "the rest": 7}, "states_at_the_fermi_level_per_eV_per_atom_of_its_element": {"Sr 4d": 0.46, "Ru 4d": 1.35, "Pd 4d": 0.49, "As 4s": 0.031, "As 4p": 0.43}}, "structure": {"cell": {"a": 4.067, "c": 12.284}, "sites": [["Sr", "2a", 0, 0, 0], ["Ru", "2c", 0, 0.5, 0.25], ["Pd", "2d", 0, 0.5, 0.75], ["As", "4e", 0, 0, 0.364]], "relaxed_in": "r²SCAN", "starting_structure": "a calculated one from the Alexandria database"}, "ground_state": {"method": "r²SCAN", "program": "our DFT code", "energy_above_hull_meV_per_atom": 99, "magnetic_order": "ferromagnetic", "kind_of_order_is_decided_in_this_method": false}, "notes_on_the_results": {"notes": ["Within 1.5 eV of the Fermi level the density of states, per eV and atom and averaged over about 0.1 eV, is highest (1.12) at +0.40 eV. It stays above half of that from −0.08 to +0.62 eV. Within 1.5 eV of the Fermi level it is lowest (0.28) at −0.80 eV.", "The remaining notes are on the crystal's structure and ground state.", "The magnetic order is undecided, since the lowest states are too close to rank with confidence. DFT often gives a metal weak moments that the real one lacks, so this one's may not be real."]}, "run_times": {"this_property": ["Our DFT code, r²SCAN single point with density of states, 4 runs (5 atoms, 17×17×17 k-mesh for the density of states, spin-polarised): from 46 s (9×9×9 k-mesh) to 1.7 min (14×14×14 k-mesh) on 16 vCPUs, summing to 5.0 min.", "Of these, the runs added for the analysis of the shells (methods run: r²SCAN) used 40 vCPU-minutes.", "Of these, the runs added for the analysis of the Fermi level (methods run: r²SCAN) used 39 vCPU-minutes.", "A calculation may also rest on runs that weren't added for it."]}}